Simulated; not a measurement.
{"formula": "NdCuO2", "space_group": "R-3m", "property": "band gap", "method": {"name": "HSE06, without phonons or spin–orbit coupling", "program": "our DFT code", "known_error": "In our tests on 80 compounds of Cu or Ag, HSE06 missed the measured gap by 0.35 eV on average, and was usually too narrow."}, "notes": ["HSE06's band edges were sought on its k-mesh, at points where the ground state's bands lie at or near their edges, and where its own levels pointed to a narrower gap. So a place that symmetry doesn't fix is usually taken from those bands, and is only rough.", "Real 4f levels can lie within the gap, and absorb light below it.", "Coordinates of k are in the reciprocal axes of the conventional cell.", "The remaining notes are on the crystal's structure and ground state.", "Nd is calculated as trivalent, with its 4f electrons held in the core, so their moment and levels are left out. Its PAW file is pslibrary's, regenerated with an added f projector that was set by agreement with VASP.", "r²SCAN binds monovalent Cu in oxides too weakly against divalent Cu and the metal, by about 0.1 eV for each Cu atom in our test against measurement. So it makes Cu₂O unstable against CuO and Cu, though the real one is stable."], "values": {"band_gap_eV": 3.78, "gap_type": "indirect", "valence_top_at": "near k = (0.41, 0.19, 0.5)", "conduction_bottom_at": "zone-boundary point k = (0.5, 0, 0.5)", "least_direct_gap_eV": 3.84, "least_direct_gap_at": "zone-boundary point k = (0.5, 0, 0.5)"}, "measured": ["Measured: optical gap 3.14 eV (powder)."], "structure": {"cell": {"a": 3.746, "c": 17.009}, "sites": [["Nd", "3a", 0, 0, 0], ["Cu", "3b", 0, 0, 0.5], ["O", "6c", 0, 0, 0.3943]], "relaxed_in": "r²SCAN", "starting_structure": "a measured one from the Crystallography Open Database"}, "ground_state": {"method": "r²SCAN", "program": "our DFT code", "energy_above_hull_meV_per_atom": 38, "band_gap_eV": 2.65, "magnetic_order_without_4f_moments": "none"}, "run_times": {"this_property": ["Our DFT code, HSE06 single point with band energies (4 atoms, 196 k-points, bands at 3 k-points): 34 s on 16 vCPUs (AMD EPYC)."]}}